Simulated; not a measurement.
{"film": "amorphous InGaZnO₄ of low density (5.53 g/cm³)", "defect": "one H in an oxygen vacancy", "method": "Plane-wave PAW DFT in VASP 6.6.1, with the potentials In_d, Ga_d_GW, Zn, O and H, at 450 eV, in a periodic amorphous cell of about 72 metal atoms, made self-consistent at the one k-point (¼, ¼, ¼). Each run begins with a rough one in PBEsol, which in a charged cell gives a BRMIX warning, as it starts from neutral atoms. Every run is a single point at a structure that r²SCAN relaxed in our DFT code, in a cell that a learned potential had quenched. A defect's structure is a minimum from a search about one site. It needn't be the lowest there, nor its charge the stable one. The cell has one defect for about 100 O, and a uniform background cancels any charge. Its O are matched to the perfect film's by the least movement, which also names any vacant site, and a distance from the defect is from the nearest of that site and its H. r²SCAN and LAK are meta-GGAs, and HSE06 is a screened hybrid. A shift is a core electron's binding energy, as XPS sees it, less its element's mean in the perfect cell. An initial-state shift has no hole, and is that of the depth of r²SCAN's 1s level, for the metals too. A shift with the hole comes from the cost in total energy of taking an electron from one atom's O 1s, In 3d, Ga 2p or Zn 2p shell and out of the cell, while the valence electrons relax, without spin, and the atoms and the other core electrons are held. That cost less the 1s level's depth is set against its mean over eight O, or two atoms of that metal, drawn at random from the perfect cell, and the difference is added to the initial-state shift. A defect's cell is aligned with the perfect one on the levels of the half of the atoms that lie furthest from the defect. The atoms described are any hydroxyl's O, the nearest metal to any H on metal and, where electrons are trapped, the nearby metal or pair of metals whose spheres gain most s electrons in r²SCAN. Beside an H, those must also match the metals that hold the electrons in our DFT code. If that leaves no O or no metal, the most changed one is added, which is that within 4 Å whose 1s level the defect moves most, up or down. In, Ga and Zn count as bonded to O within 2.65, 2.35 and 2.5 Å, and to H within 2.45, 2.2 and 2.25, and H to O within 1.3.", "film's_making": "The film is modelled by 8 cubic, periodic and stoichiometric cells of 168 atoms, with no surface and no hydrogen of their own. A learned potential cooled each from a melt, at 10 K/ps from 1,900 to 700 K, in a swollen box that it then released, which left it less dense, with wider voids. r²SCAN relaxed the cells to zero pressure, though a cube keeps a shear stress of about 1 GPa, and aged them: it put a vacancy (neutral, and +2) or a proton at each O, or a hydride beside each metal atom, relaxed, undid that and relaxed again, and kept any form that was over 0.04 eV lower with no O–O or metal–metal bond. A wider search can still find lower ones. A sputtered or ALD film isn't made so, and its structure may differ.", "known_errors": "An initial-state shift can have the wrong sign beside a defect: in our first 450 or so defects, r²SCAN's hole added 0.4 to 1.0 eV at a hydroxyl, and took 0.3 to 1.0 eV from a metal with trapped electrons, 0.2 ± 0.1 from a hydride's metal and 0.1 ± 0.2 from an O beside a vacancy. Beside a charged defect that was alone, with no free carriers, the shifts would be roughly 0.2 eV higher for each positive charge and lower for each negative one, which can be 100% of them, and that isn't added. The few drawn atoms leave the zero of the shifts with a hole unsure by about 0.04 eV, or 8% of a shift of 0.5 eV. In five defects' cells, a cutoff of 600 eV or four k-points moved r²SCAN's shifts by at most 0.01 eV, or 2% of their mean size. Between gases, such shifts were within about 5% of those of PySCF with all electrons, though each metal had only two or three gases. No larger cell was tried, and no second code has repeated a film.", "lab_check": "Against hydroxyls' measured O 1s shifts in eight crystalline hydroxides and oxyhydroxides, r²SCAN's were 14% (0.16 eV) off on average, mostly too small, which passes our bar of 25%. LAK's and HSE06's were 12% off. In amorphous InGaZnO₄, ZnGa₂O₄ and ZnAl₂O₄, seven separations of O 1s from a metal's line, less the same in that metal's own oxide, were 92% (0.23 eV) off in r²SCAN, which misses that bar, though the sources themselves scatter by 0.1 to 0.3 eV. The shifts of metal–metal bonds in GaSe and InSe had the right sign and were 33% too small, but are too few for a test. No shift at a vacancy or a hydride was checked.", "series": "XPS shifts: single H atoms in oxygen vacancies in amorphous InGaZnO₄ of low density (5.53 g/cm³)", "cell": {"name": "cell 3, site 93", "atoms_with_no_defect": "In24 Ga24 Zn24 O96", "side_Å": 13.13, "film's_density_g/cm³": 5.53}, "charge": "−1", "hydrogen_is": "H on metal", "metals_about_the_vacant_site_in_the_perfect_film": "InZn2", "atoms_within_4_Å_of_the_defect_or_described_below,_by_their_numbers_in_this_cell,_xyz_in_Å": "the vacant site: -1.43 -0.77 -0.61; H 167: 0.00 0.00 0.00; Zn 62: -1.44 0.44 -0.74; Zn 50: 0.47 -1.57 -0.32; In 20: -3.20 -1.42 -0.76; O 104: -0.30 -2.49 -1.83; O 113: 2.24 0.92 0.33; Zn 59: 1.67 0.89 -1.59; O 162: 0.28 0.38 -2.81; O 94: 2.32 -1.20 -1.34; O 130: 0.61 -2.73 1.15; O 155: -1.62 2.30 -1.28; O 138: -2.79 0.51 -3.08; O 131: -1.28 -1.22 2.55; Ga 42: 0.15 -1.41 -3.24; O 141: -3.57 -2.85 0.68; Zn 54: 2.02 1.22 2.27; Ga 44: 0.46 -1.83 2.74; Ga 31: 3.30 -0.66 0.15; O 99: 1.41 -0.33 3.20; O 81: -3.93 -2.61 -2.39; O 135: -4.51 1.43 -0.25; O 86: 3.16 -1.68 1.61; O 154: -1.24 -1.55 -4.46; In 7: -1.18 1.89 -3.54; In 2: -2.94 -2.49 2.65; In 21: -3.76 2.11 -2.06", "about_this_form": ["Its H is bonded as at charge +1, and metals nearby trap the two further electrons. Except in Ga-rich films with no In, such forms nearly always lie over their site's form at +1 in HSE06, even with the Fermi level at the conduction edge.", "The film doesn't go back once this defect is undone, so its changes include a lasting rearrangement."], "atoms": [{"line": "O 1s of atom 113", "is": "the most changed O within 4 Å", "neighbours_(and_how_many_O_each_metal_has)": "Ga at 1.92 Å (4 O), Zn at 1.97 Å (4 O), Zn at 2.01 Å (4 O), In at 2.26 Å (6 O)", "from_the_defect_Å": 2.45, "in_the_perfect_film": "Ga at 1.96 Å (4 O), Zn at 1.99 Å (4 O), Zn at 2.02 Å (4 O), Zn at 2.11 Å (4 O)", "moved_from_there_Å": 0.89, "initial-state_shift_in_r²SCAN_eV": -0.27, "of_which_the_change_from_the_perfect_film_eV": -0.76, "shift_with_the_hole_eV": {"r²SCAN": -0.3, "LAK": -0.34, "HSE06": -0.32}}, {"line": "Zn 2p of atom 50", "is": "the nearest metal to an H on metal", "neighbours": "O at 1.89, 1.93 and 2.14 Å; H at 1.67 Å; nearest metal Zn at 2.80 Å", "from_the_defect_Å": 1.67, "in_the_perfect_film": "O at 1.87, 1.98, 2.02 and 2.13 Å; nearest metal Ga at 2.60 Å", "moved_from_there_Å": 1.47, "initial-state_shift_in_r²SCAN_eV": 0.52, "of_which_the_change_from_the_perfect_film_eV": 0.53, "shift_with_the_hole_eV": {"r²SCAN": 0.16, "LAK": 0.12, "HSE06": 0.14}}, {"line": "In 3d of atom 20", "is": "a metal with a share of the trapped electrons", "neighbours": "O at 2.06, 2.15 and 2.49 Å; nearest metal Zn at 2.56 Å", "from_the_defect_Å": 1.89, "in_the_perfect_film": "O at 2.05, 2.11, 2.14, 2.19 and 2.22 Å; nearest metal In at 3.17 Å", "moved_from_there_Å": 1.67, "s_electrons_gained_in_r²SCAN": 0.24, "initial-state_shift_in_r²SCAN_eV": 0.1, "of_which_the_change_from_the_perfect_film_eV": 0.31, "shift_with_the_hole_eV": {"r²SCAN": -0.38, "LAK": -0.4, "HSE06": -0.42}}, {"line": "Zn 2p of atom 62", "is": "a metal with a share of the trapped electrons", "neighbours": "O at 1.95 Å; H at 1.67 Å; nearest metal In at 2.56 Å", "from_the_defect_Å": 1.22, "in_the_perfect_film": "O at 1.84, 1.94, 2.10 and 2.12 Å; nearest metal In at 2.85 Å", "moved_from_there_Å": 1.04, "s_electrons_gained_in_r²SCAN": 0.09, "initial-state_shift_in_r²SCAN_eV": 1.41, "of_which_the_change_from_the_perfect_film_eV": 1.17, "shift_with_the_hole_eV": {"r²SCAN": 0.66, "LAK": 0.6, "HSE06": 0.64}}], "other_atoms_within_4_Å": {"columns": "the atom (and its neighbours), its distance from the defect in Å, its initial-state shift in r²SCAN, and the change in that from the perfect film, in eV", "rows": ["O 104 (InGaZn, was In2GaZn) 2.40 0.09 0.20", "Zn 59 (4 O) 2.47 0.40 0.13", "O 162 (InGaZn, was InGaZn2) 2.85 0.38 0.11", "O 94 (GaZn3, was Ga2Zn2) 2.93 0.34 0.27", "O 130 (GaZn2) 3.03 -0.19 0.33", "O 155 (In2GaZn, was InGaZn2) 3.09 0.23 -0.17", "O 138 (In3, was In3Zn) 3.10 -0.38 -0.65", "O 131 (InGaZn, was InGaZn2) 3.10 -0.51 -0.52", "Ga 42 (4 O, was 5 O) 3.14 0.37 -0.07", "O 141 (In3) 3.24 -0.62 -0.05", "Zn 54 (4 O) 3.27 -0.38 0.00", "Ga 44 (4 O) 3.33 -0.33 -0.19", "Ga 31 (4 O) 3.37 -0.18 -0.04", "O 99 (GaZn2) 3.51 -0.31 0.14", "O 81 (In4) 3.57 -0.32 -0.20", "O 135 (In3, was In3Zn) 3.80 -0.29 -0.53", "O 86 (Ga2) 3.93 -0.55 0.30", "O 154 (In2Ga2) 3.94 0.71 0.19", "In 7 (6 O) 3.96 -0.21 -0.21", "In 2 (5 O) 3.97 -0.41 -0.15", "In 21 (6 O, was 5 O) 3.98 -0.23 -0.44"]}, "initial-state_shifts_in_r²SCAN_of_the_cell's_95_O": {"mean_change_from_the_perfect_film_of_the_14_within_4_Å_eV": -0.09, "greatest_eV": {"here": 0.82, "at_the_same_sites_in_the_perfect_film": 0.8}, "number_over_+0.8_eV": {"here": 1, "at_the_same_sites_in_the_perfect_film": 1}}, "rough_addition_to_the_shifts_beside_the_defect_if_it_were_alone,_with_no_background_or_free_carriers,_as_a_point_charge_in_the_film's_calculated_static_permittivity_eV": -0.23, "mean_seconds_for_one_hole_on_16_vCPUs,_with_the_last_two_starting_from_r²SCAN's_orbitals": {"the start in PBEsol": 340, "r²SCAN": 502, "LAK": 558, "HSE06": 2946}, "run_times": ["r²SCAN ground state, with core levels and field gradients, in VASP, 2 runs (168 atoms): 896 to 929 s each on 16 vCPUs (AMD EPYC, Intel Xeon).", "single points with a core hole in r²SCAN, then LAK, then HSE06, in VASP, 4 runs (168 atoms): 3,316 to 6,008 s each on 16 vCPUs (AMD EPYC).", "LAK ground state, with core levels and field gradients, in VASP (168 atoms): 1,055 s on 16 vCPUs (AMD EPYC).", "HSE06 ground state, with core levels and field gradients, in VASP (168 atoms): 3,546 s on 16 vCPUs (AMD EPYC)."]}